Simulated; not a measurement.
{"material": "amorphous SiO₂/largely crystalline HfO₂ with an oxide layer of 50% Dy and 50% W", "family": "dipole layers between amorphous silica and largely crystalline hafnia", "design": {"dopant": "Dy", "codopant": "W", "share": 50}, "added_cations_1e14_per_cm2": {"Dy": 3.63, "W": 3.63}, "method": "Learned potentials made this structure. NEP89 quenched the two films, and PET-MAD relaxed them, and then, with every mass set to 25 u, melted the middle of the stack at 5000 K, held it at 3200 K for 4.5 ps, cooled it to 1400 K in 9 ps and then to 100 K, and relaxed it. r²SCAN in our DFT code at 500 eV (PAW, Γ point, dipole correction) then relaxed it for up to 12 steps, towards 0.12 eV/Å. Atoms tagged 0 stayed where the potentials put them, and those tagged 2 moved as one body. The undoped stacks' and crystalline oxides' values were calculated beforehand in our DFT code, with the same PAW files. A threshold shift is the vacuum step of a blank, which is the same stack with a layer of HfO₂, less this stack's. The learned potential is poor for open 4f shells, so it melted Y in place of Dy, and only the DFT relaxation tells the two apart. There Dy is trivalent, with its 4f electrons held in the core, so their levels are left out of the gap.", "check_against_measurements": "This method missed its check: for six elements, differences between mean shifts were 0.32 V off, where 0.25 was allowed and predicting no change gives 0.44. That supports a large change's direction, and not its size. The other quantities are unchecked. Measured with Dy alone, in other stacks: about −0.25 V from a 1 nm cap, of which an unknown share reached the interface (Van Elshocht et al., Journal of Vacuum Science and Technology B 27, 209, 2009). No measured shift was compared for W.", "limits": "There is no silicon channel, gate metal or fixed charge, and the layer was put at the interface by hand. The potentials have no explicit long-range electrostatics. PET-MAD's energies favour large dipoles more than r²SCAN's do, so it probably exaggerates differences between layers. The slab's free faces can set its gap. The melt's height is fixed by an assumed volume for each oxide, which the added thickness mostly repeats.", "note": "This is one small glass. Its step scatters from glass to glass by 0.6 to 1.2 V, depending on the layer, so only the mean of many is a prediction. A state's shares are as our DFT code divides it among the atoms, and another division would give other shares.", "caution": "Some of these results are doubtful; see the notes after them.", "zero_of_the_shifts": "The blank only adds HfO₂ to HfO₂, which should shift nothing, yet its vacuum step lies 0.26 ± 0.05 V from that of the stack with no layer, for an unknown cause. So the zero of these shifts is unsure by about that much, and those from the blank were mostly more negative than the measured ones.", "threshold_shift_of_all_cells_V": {"mean": -0.297, "standard_error": 0.073, "cells": 128, "mean_from_the_stack_with_no_layer": -0.032}, "r2SCAN": {"vacuum_step_hafnia_less_silica_eV": -2.781, "slab_gap_eV": 2.671, "highest_filled_state_shares": {"O": 0.95, "Si": 0.03, "Hf": 0.0, "Dy": 0.01, "W": 0.0}, "lowest_empty_state_shares": {"O": 0.39, "Si": 0.0, "Hf": 0.03, "Dy": 0.02, "W": 0.56}, "threshold_shift_V": 2.013, "largest_force_left_eV_per_angstrom": 0.074, "dopants": {"Dy": {"effective_coordination_number": 4.93, "oxygen_bond_angstrom": 2.235, "share_of_its_oxygens_on_Si": 0.37, "share_of_its_oxygens_on_Hf": 0.32}, "W": {"effective_coordination_number": 4.35, "oxygen_bond_angstrom": 1.834, "share_of_its_oxygens_on_Si": 0.24, "share_of_its_oxygens_on_Hf": 0.52}}, "Si_O_Si_bridges": 42, "oxygens_on_one_Si": 12, "O_O_bonds": 0}, "structure_from_the_learned_potentials": {"cell_angstrom": [10.5, 10.5, 30.0], "elements": "O Si Si O O Si Si O O Si O O O O O O Si Si O O O O O Si O O O O O Si O O Si Si Si O O O O O Si O Si O O Si O Si O O O O O O Si Si Si O Si O Si O O O O O Si Si Si O O O O O Hf O O O O O Hf O Hf O Hf O O O O Hf O O O O O Hf O Hf Hf O Hf O O Hf Hf O O O O Hf O O Hf O O Hf Hf O Hf Hf O Hf Hf O O O Hf O O O O Hf O Hf O O Hf Hf O O O O O O O O O Dy O O W O O O O Dy O O O Dy O Dy O W W W O O O O", "tags": "10001001011011011111001100001111101001110010110010011001110010110010011122221221212122121122222112222121121211221221121211111121211221122211111111111111111111111111111111", "positions_angstrom": [[0.842, 3.025, 10.626], [0.858, 0.258, 6.566], [0.683, 7.931, 6.218], [0.767, 7.976, 7.848], [5.998, 1.439, 12.339], [5.648, 7.048, 6.473], [1.409, 3.101, 6.631], [4.955, 4.972, 12.559], [6.904, 7.275, 5.421], [6.097, 1.769, 13.915], [0.862, 7.557, 12.133], [8.52, 2.298, 8.094], [5.973, 0.379, 14.803], [7.38, 2.565, 14.363], [2.857, 6.079, 7.938], [2.332, 9.978, 12.231], [0.944, 5.958, 11.702], [6.209, 0.541, 11.038], [8.628, 7.956, 11.061], [2.239, 9.164, 9.912], [10.346, 3.455, 6.373], [1.143, 9.414, 5.684], [9.949, 4.862, 14.767], [0.978, 9.097, 12.594], [4.306, 6.373, 5.817], [8.108, 4.556, 6.872], [7.948, 8.412, 7.505], [8.141, 2.042, 5.621], [10.139, 9.903, 12.148], [7.679, 2.626, 9.466], [10.063, 5.07, 11.65], [1.432, 6.031, 10.133], [4.93, 6.384, 11.854], [8.178, 8.204, 5.884], [9.073, 9.502, 11.01], [1.36, 10.481, 8.089], [1.685, 6.778, 5.69], [2.78, 1.36, 10.207], [7.696, 10.338, 11.249], [0.919, 4.89, 16.944], [8.206, 0.493, 6.174], [6.148, 6.028, 7.621], [10.037, 3.424, 11.496], [6.993, 0.261, 7.269], [0.853, 7.161, 18.797], [3.058, 10.339, 10.768], [1.627, 2.932, 8.218], [8.802, 3.104, 6.697], [9.983, 9.574, 9.639], [5.395, 8.51, 7.202], [6.852, 3.969, 9.123], [8.701, 2.923, 10.674], [3.957, 6.486, 10.527], [9.749, 0.4, 6.688], [2.838, 5.842, 6.344], [2.142, 2.802, 9.742], [7.384, 7.421, 10.188], [6.347, 6.874, 11.282], [6.639, 9.308, 7.937], [1.596, 1.596, 5.998], [10.288, 5.721, 16.019], [2.412, 4.269, 6.058], [6.631, 8.762, 9.48], [6.542, 1.495, 9.76], [9.667, 7.594, 5.695], [8.064, 9.692, 5.179], [2.9, 5.669, 9.563], [0.899, 9.18, 8.939], [7.376, 5.182, 8.189], [8.026, 6.274, 9.216], [10.134, 2.63, 12.862], [3.186, 4.065, 9.825], [4.462, 6.598, 23.009], [4.132, 8.347, 24.82], [2.984, 10.098, 24.394], [6.941, 4.848, 24.774], [8.373, 5.699, 19.539], [9.385, 8.351, 24.817], [6.984, 10.101, 22.815], [5.362, 2.988, 19.346], [0.32, 1.348, 23.288], [6.358, 4.756, 17.7], [5.576, 4.847, 23.296], [0.337, 2.115, 16.657], [2.986, 3.097, 24.392], [1.689, 4.853, 24.77], [0.701, 4.928, 21.165], [6.99, 6.592, 22.813], [6.035, 8.233, 15.679], [4.422, 8.322, 19.429], [4.46, 3.098, 23.001], [4.458, 10.1, 23.01], [9.711, 6.601, 23.004], [1.687, 1.348, 24.76], [9.384, 4.853, 24.821], [1.992, 10.186, 20.667], [1.201, 9.969, 16.722], [8.24, 6.598, 24.397], [5.575, 1.35, 23.299], [9.382, 1.344, 24.816], [8.238, 3.099, 24.402], [3.227, 6.59, 19.217], [1.734, 3.102, 22.808], [1.864, 3.193, 20.754], [9.721, 1.501, 19.567], [6.99, 3.098, 22.816], [3.854, 7.906, 17.161], [9.71, 3.102, 23.012], [0.504, 8.314, 21.102], [7.206, 10.08, 20.602], [9.704, 10.098, 22.999], [6.943, 8.348, 24.766], [6.882, 2.893, 20.728], [1.734, 10.095, 22.807], [1.739, 6.597, 22.808], [4.563, 1.086, 19.084], [7.091, 6.678, 20.7], [4.129, 1.352, 24.82], [2.385, 6.502, 17.312], [2.986, 6.597, 24.395], [3.035, 1.485, 20.581], [9.913, 8.588, 19.176], [4.637, 4.908, 19.17], [8.964, 5.918, 16.984], [3.057, 8.371, 20.955], [8.559, 3.302, 16.88], [0.325, 4.852, 23.293], [3.295, 4.54, 20.621], [1.691, 8.35, 24.764], [8.312, 1.335, 21.026], [8.34, 8.332, 20.436], [8.238, 10.097, 24.396], [6.94, 1.352, 24.775], [1.74, 6.676, 20.671], [5.832, 8.39, 21.163], [4.131, 4.844, 24.815], [0.324, 8.352, 23.289], [5.572, 8.349, 23.296], [5.875, 9.838, 19.068], [5.771, 1.16, 21.029], [6.103, 4.819, 21.092], [0.508, 1.435, 21.187], [8.461, 0.004, 18.881], [3.28, 9.978, 19.062], [0.784, 9.112, 14.22], [2.427, 3.016, 15.478], [5.726, 6.692, 19.248], [3.448, 4.426, 13.916], [1.989, 5.238, 12.677], [3.405, 6.242, 15.377], [4.395, 7.863, 15.082], [4.724, 10.26, 10.837], [3.232, 4.607, 17.709], [0.473, 10.28, 19.307], [0.816, 2.938, 19.025], [7.034, 10.163, 16.584], [8.347, 3.174, 19.347], [9.166, 10.451, 15.508], [5.365, 0.958, 17.23], [9.408, 2.712, 14.791], [2.991, 1.882, 17.768], [3.881, 1.028, 15.673], [4.605, 7.417, 13.257], [10.443, 9.199, 15.869], [8.079, 4.609, 17.963], [1.727, 3.067, 17.156], [0.612, 7.163, 15.993], [9.284, 8.555, 17.236], [3.526, 9.377, 14.93], [4.667, 2.502, 14.289]]}, "structure_after_r2SCAN": {"cell_angstrom": [10.5, 10.5, 30.0], "elements": "O Si Si O O Si Si O O Si O O O O O O Si Si O O O O O Si O O O O O Si O O Si Si Si O O O O O Si O Si O O Si O Si O O O O O O Si Si Si O Si O Si O O O O O Si Si Si O O O O O Hf O O O O O Hf O Hf O Hf O O O O Hf O O O O O Hf O Hf Hf O Hf O O Hf Hf O O O O Hf O O Hf O O Hf Hf O Hf Hf O Hf Hf O O O Hf O O O O Hf O Hf O O Hf Hf O O O O O O O O O Dy O O W O O O O Dy O O O Dy O Dy O W W W O O O O", "tags": "10001001011011011111001100001111101001110010110010011001110010110010011122221221212122121122222112222121121211221221121211111121211221122211111111111111111111111111111111", "positions_angstrom": [[0.835, 3.043, 10.603], [0.858, 0.258, 6.566], [0.683, 7.931, 6.218], [0.767, 7.976, 7.848], [5.918, 1.409, 12.282], [5.648, 7.048, 6.473], [1.409, 3.101, 6.631], [4.948, 4.994, 12.556], [6.904, 7.275, 5.421], [6.041, 1.782, 13.838], [0.839, 7.548, 12.108], [8.52, 2.298, 8.094], [5.94, 0.419, 14.767], [7.3, 2.638, 14.22], [2.857, 6.079, 7.938], [2.325, 9.962, 12.228], [0.906, 5.954, 11.66], [6.192, 0.515, 10.993], [8.613, 7.963, 11.072], [2.231, 9.155, 9.914], [10.346, 3.455, 6.373], [1.143, 9.414, 5.684], [9.79, 4.763, 14.658], [0.964, 9.085, 12.571], [4.306, 6.373, 5.817], [8.108, 4.556, 6.872], [7.948, 8.412, 7.505], [8.141, 2.042, 5.621], [10.13, 9.899, 12.139], [7.673, 2.621, 9.455], [10.033, 5.06, 11.628], [1.406, 6.028, 10.101], [4.905, 6.394, 11.829], [8.178, 8.204, 5.884], [9.062, 9.507, 10.996], [1.36, 10.481, 8.089], [1.685, 6.778, 5.69], [2.767, 1.362, 10.229], [7.69, 10.348, 11.251], [0.739, 4.792, 16.849], [8.206, 0.493, 6.174], [6.148, 6.028, 7.621], [10.026, 3.414, 11.469], [6.993, 0.261, 7.269], [0.642, 7.061, 18.685], [3.048, 10.332, 10.756], [1.627, 2.932, 8.218], [8.802, 3.104, 6.697], [9.978, 9.568, 9.635], [5.395, 8.51, 7.202], [6.852, 3.969, 9.123], [8.689, 2.901, 10.668], [3.926, 6.495, 10.518], [9.749, 0.4, 6.688], [2.838, 5.842, 6.344], [2.14, 2.802, 9.735], [7.374, 7.428, 10.187], [6.321, 6.903, 11.281], [6.639, 9.308, 7.937], [1.596, 1.596, 5.998], [10.112, 5.616, 15.913], [2.412, 4.269, 6.058], [6.636, 8.781, 9.486], [6.541, 1.481, 9.733], [9.667, 7.594, 5.695], [8.064, 9.692, 5.179], [2.883, 5.665, 9.548], [0.899, 9.18, 8.939], [7.376, 5.182, 8.189], [8.017, 6.273, 9.229], [10.157, 2.587, 12.816], [3.181, 4.068, 9.834], [4.231, 6.493, 22.884], [3.9, 8.242, 24.694], [2.752, 9.993, 24.269], [6.709, 4.743, 24.648], [8.181, 5.644, 19.411], [9.154, 8.246, 24.692], [6.752, 9.996, 22.689], [5.144, 2.89, 19.246], [0.088, 1.243, 23.162], [6.187, 4.624, 17.58], [5.345, 4.742, 23.17], [0.249, 1.987, 16.469], [2.755, 2.992, 24.266], [1.457, 4.748, 24.645], [0.471, 4.823, 21.047], [6.758, 6.487, 22.687], [5.913, 8.199, 15.68], [4.184, 8.219, 19.279], [4.228, 2.993, 22.876], [4.226, 9.996, 22.884], [9.479, 6.496, 22.879], [1.456, 1.243, 24.635], [9.153, 4.748, 24.695], [1.758, 10.092, 20.54], [1.004, 9.827, 16.744], [8.008, 6.493, 24.272], [5.343, 1.245, 23.173], [9.151, 1.239, 24.69], [8.006, 2.994, 24.277], [3.008, 6.469, 19.097], [1.503, 2.997, 22.682], [1.635, 3.088, 20.625], [9.481, 1.42, 19.441], [6.758, 2.994, 22.69], [3.67, 7.844, 17.108], [9.479, 2.997, 22.886], [0.258, 8.184, 20.993], [6.974, 9.981, 20.47], [9.472, 9.993, 22.874], [6.712, 8.243, 24.64], [6.657, 2.792, 20.614], [1.503, 9.99, 22.681], [1.507, 6.492, 22.682], [4.358, 0.983, 18.973], [6.87, 6.59, 20.565], [3.897, 1.248, 24.694], [2.216, 6.408, 17.177], [2.755, 6.492, 24.27], [2.802, 1.385, 20.481], [9.7, 8.447, 19.046], [4.438, 4.803, 19.05], [8.766, 5.815, 16.846], [2.811, 8.265, 20.818], [8.453, 3.158, 16.866], [0.094, 4.747, 23.167], [3.076, 4.421, 20.487], [1.459, 8.245, 24.639], [8.087, 1.221, 20.912], [8.104, 8.251, 20.284], [8.006, 9.992, 24.271], [6.709, 1.247, 24.649], [1.515, 6.566, 20.541], [5.609, 8.283, 21.049], [3.899, 4.739, 24.689], [0.092, 8.247, 23.164], [5.341, 8.244, 23.17], [5.649, 9.712, 18.946], [5.544, 1.05, 20.911], [5.894, 4.726, 20.97], [0.27, 1.355, 21.065], [8.185, -0.014, 18.714], [3.055, 9.897, 18.962], [0.739, 9.078, 14.199], [2.337, 2.97, 15.374], [5.512, 6.592, 19.118], [3.408, 4.412, 13.849], [1.956, 5.233, 12.628], [3.281, 6.227, 15.301], [4.291, 7.855, 15.041], [4.708, 10.232, 10.786], [3.073, 4.514, 17.564], [0.202, 10.165, 19.228], [0.62, 2.823, 18.879], [6.941, 10.095, 16.561], [8.152, 3.13, 19.308], [9.054, 10.391, 15.419], [5.254, 0.921, 17.182], [9.312, 2.619, 14.688], [2.837, 1.786, 17.656], [3.841, 1.032, 15.572], [4.543, 7.433, 13.236], [10.292, 9.112, 15.789], [7.912, 4.515, 17.858], [1.586, 2.974, 17.017], [0.426, 7.061, 15.898], [9.056, 8.477, 17.118], [3.45, 9.386, 14.916], [4.608, 2.504, 14.213]]}, "notes_on_the_results": {"known_limit": "Where our DFT code holds a lanthanide's 4f shell in the core, it uses pslibrary's PAW files with an added f projector. That projector was set by agreement with VASP, so a repeat in VASP isn't wholly independent. "}, "run_times": ["melt and quench of 2 cells with the learned potential PET-MAD, 64 runs (170 atoms): 2,054 to 5,430 s each on 4 vCPUs (AMD EPYC, Intel Xeon).", "r²SCAN relaxation in our DFT code, 128 runs (170 atoms): 115 to 960 s each on 16 vCPUs (AMD EPYC, Intel Xeon).", "HSE06 single point in our DFT code, 4 runs (170 atoms): 704 to 1,156 s each on 16 vCPUs (AMD EPYC, Intel Xeon)."]}